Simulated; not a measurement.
{"formula": "LuCo3B2", "space_group": "P6/mmm", "property": "electric field gradients and quadrupole couplings", "method": {"name": "r²SCAN", "program": "dft", "known_error": "In our tests on 74 crystals, none a known magnet or with a U, 83 quadrupole couplings lay typically 10% from the measured ones, but small ones can be far off, and in four salts with nearly degenerate d orbitals Fe's Mössbauer splittings were mostly 1.6 to 3 times too large."}, "notes": ["The gradients are for atoms at rest. Vzz is the tensor's principal value of largest size. A coupling is the size of eQVzz/h, for the isotope's tabulated quadrupole moment Q (Stone, IAEA, INDC(NDS)-0833, 2021).", "Spin–orbit coupling is left out, which can move the gradients at and beside Lu. In our tests it moved some heavy elements' by next to nothing, and Bi's in Bi₂Se₃ by over half.", "The gradients are those of the magnetic state, whose order, uneven filling of the orbitals or slight distortion can give a site a gradient or an asymmetry that the structure's symmetry forbids. Where it makes a site's atoms differ, the largest is given. An NQR line leaves out the hyperfine field of that order, which would split it.", "The remaining notes are on the crystal's structure and ground state.", "r²SCAN puts the magnetic metals Cr, Fe and Co too low in energy beside many of their compounds, so one that has been made can seem unstable, most of all where that element is among its competing phases.", "r²SCAN can give a metal moments that are too large, or that the real one lacks, and can choose the wrong order."], "caution": "Some of these results are doubtful; see the notes after them.", "structure": {"cell": {"a": 4.972, "c": 2.929}, "sites": [["Lu", "1a", 0, 0, 0], ["Co", "3g", 0.5, 0, 0.5], ["B", "2c", "1/3", "2/3", 0]], "relaxed_in": "r²SCAN", "starting_structure": "a measured one from the Crystallography Open Database"}, "values": {"sites": {"Lu": {"Vzz_1e21_V_per_m2": 24.3, "asymmetry": 0.01, "isotope": "175Lu", "quadrupole_coupling_size_MHz": 2047, "highest_NQR_line_MHz": 439}, "Co": {"Vzz_1e21_V_per_m2": 4.81, "asymmetry": 0.5, "isotope": "59Co", "quadrupole_coupling_size_MHz": 48.9, "highest_NQR_line_MHz": 10.2}, "B": {"Vzz_1e21_V_per_m2": -0.31, "asymmetry": 0.03, "Vzz_axis": "along c", "isotope": "11B", "quadrupole_coupling_size_MHz": 0.308, "highest_NQR_line_MHz": 0.154}}}, "ground_state": {"method": "r²SCAN", "program": "dft", "energy_above_hull_meV_per_atom": 7, "magnetic_order": "ferrimagnetic", "kind_of_order_is_decided_in_this_method": false}, "notes_on_the_results": {"notes": ["By Löwdin's projections, B's p orbital along the axis of Vzz holds 0.92 electrons, and the two across it 0.91 each on average. These counts move charge from anions to cations, so they compare only between sites with like neighbours, and to about 0.03 electron. In our tests an imbalance of under 0.2 electron followed the gradient poorly.", "At Lu and Co, a coarser mesh of k-points may change the gradient by up to a quarter, or by 0.04 × 10²¹ V/m² where it is small."]}, "run_times": {"this_property": ["r²SCAN single point with electric field gradients, 2 runs (6 atoms, spin-polarised): 57 s (2,970 k-points) and 94 s (6,400 k-points) on 16 vCPUs (AMD EPYC).", "r²SCAN single point (6 atoms, 1,700 k-points, spin-polarised): 26 s on 16 vCPUs (AMD EPYC).", "Together these used 47 vCPU-minutes."]}}